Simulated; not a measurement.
{"material": "amorphous Ta₀.₉Er₀.₁O₂.₄ on GaN", "family": "amorphous insulators on GaN and silicon carbide", "design": {"channel": "GaN", "host": "Ta", "guest": "Er", "share": 0.1, "nitrogen": 0}, "what": "one periodic stack of amorphous Ta₀.₉Er₀.₁O₂.₄ and GaN(0001), with two interfaces", "formula": "Er3Ga120Ta27H18N120O81", "method": "Quenched from the melt with the learned potential PET-MAD, and partly relaxed in r²SCAN (our DFT code) with the channel's inner planes held. The barriers use this stack's line-up, HSE06 edges for the channel, and dielectric-dependent PBE0 edges for the vibrating glass. The channel is two mirrored halves, whose backs are capped with hydrogen and face each other across a gap.", "check_against_measurements": {"summary": "Barriers for holes were compared with 18 photoemission values from three groups, mostly of simple oxides on GaN. A change of insulator within one group's values was 0.63 eV off, against 1.03 eV for predicting no change, but among the metal oxides alone it was hardly better than predicting no change. Barriers for electrons failed the same check (1.6 eV off, no better than no change), and oxynitrides, the interface's own dipole and the other properties are unchecked.", "properties": {"barrier for holes": {"bar": "missed, with an error in a change of 0.63 eV, where 0.5 was allowed and predicting no change gives 1.03", "least_change_taken_as_resolved": "0.65 eV"}}, "failed": {"barrier for electrons": "an error in a change of 1.63 eV, against a bar of 0.50 and 1.60 for predicting no change"}}, "known_limit": "Against 12 measured cases on GaN and SiC, ten of this method's conduction edges were within about 0.8 eV, as often high as low. MgO's was about 3 eV too low, and that of an oxide of Al and Ti 1.5 eV too high. So a change in the barrier for electrons between insulators was no better than predicting none. Where our DFT code holds a lanthanide's 4f shell in the core, it uses pslibrary's PAW files with an added f projector. That projector was set by agreement with VASP, so a repeat in VASP isn't wholly independent.", "caveats": ["The learned potential treated Er as Y. DFT has Er with its 4f shell in the core, so the edges leave out any 4f levels.", "By our own rule, a cell is partly crystallised if its cations' strongest Bragg peak is over half a perfect crystal's. Glassy ones have 0.15 to 0.4 of it, and some lie between.", "The hybrid's gaps of these glasses can miss those of real films by about 2 eV either way. Silica's is 9.9 eV against a measured 8.9 (Afanas'ev and Stesmans, 2000), and MgO's barriers on GaN are 2.3 eV for holes and 0.1 for electrons, against a measured 1.2 and 2.8 (Supardan and colleagues, 2019)."], "against_photoemission": "This very pair wasn't compared. In the check's Ta₂O₅ on GaN, the insulator's conduction edge over the channel's valence edge is 0.78 eV above one group's measured value, and the barrier for holes is 0.44 eV above one group's measured value. This design may miss by another amount.", "quench_ps": 13.8, "partly_crystallised": false, "strongest_bragg_peak_of_the_cations": 0.246, "barriers_ev": {"electrons": 1.543, "holes": 0.926}, "r2scan_gap_at_one_k_point_ev": 2.264, "largest_force_left_ev_angstrom": 0.324, "structure_from_learned_potential": {"lattice_angstrom": [[9.567, 5.524, 0.0], [-9.567, 5.524, 0.0], [0.0, 0.0, 46.334]], "sites_fractional": [["Ga", 0.0009, 0.4994, 0.6055], ["Ga", 0.1624, 0.83, 0.6045], ["Ga", 0.9976, 0.0014, 0.6092], ["Ga", 0.1672, 0.3356, 0.6042], ["Ga", 0.3309, 0.6676, 0.6031], ["Ga", 0.3277, 0.1634, 0.6032], ["Ga", 0.5002, 0.5029, 0.6029], ["Ga", 0.6572, 0.8266, 0.6082], ["Ga", 0.4938, 0.0014, 0.6067], ["Ga", 0.6669, 0.3354, 0.5983], ["Ga", 0.8342, 0.6773, 0.6092], ["Ga", 0.834, 0.1669, 0.605], ["N", 0.1631, 0.6654, 0.5901], ["N", 0.3287, 0.9981, 0.591], ["N", 0.1618, 0.1658, 0.5913], ["N", 0.3323, 0.5008, 0.5902], ["N", 0.4984, 0.8386, 0.5918], ["N", 0.4983, 0.3318, 0.5905], ["N", 0.6666, 0.6682, 0.5916], ["N", 0.8272, 0.9946, 0.5938], ["N", 0.666, 0.1666, 0.5921], ["N", 0.8336, 0.5056, 0.5932], ["N", 0.0008, 0.8395, 0.5921], ["N", 0.9992, 0.3332, 0.5909], ["Ga", 0.1664, 0.6669, 0.5489], ["Ga", 0.3325, 0.9989, 0.5493], ["Ga", 0.1645, 0.1654, 0.5496], ["Ga", 0.3326, 0.4999, 0.5487], ["Ga", 0.5007, 0.8344, 0.5499], ["Ga", 0.4985, 0.3331, 0.5482], ["Ga", 0.668, 0.6681, 0.5499], ["Ga", 0.8328, 0.9979, 0.5509], ["Ga", 0.6665, 0.1646, 0.549], ["Ga", 0.8358, 0.5038, 0.5496], ["Ga", 0.0002, 0.835, 0.5503], ["Ga", 0.0003, 0.3336, 0.5493], ["N", 0.0, 0.5, 0.5357], ["N", 0.1667, 0.8333, 0.5357], ["N", 0.0, 0.0, 0.5357], ["N", 0.1667, 0.3333, 0.5357], ["N", 0.3333, 0.6667, 0.5357], ["N", 0.3333, 0.1667, 0.5357], ["N", 0.5, 0.5, 0.5357], ["N", 0.6667, 0.8333, 0.5357], ["N", 0.5, 0.0, 0.5357], ["N", 0.6667, 0.3333, 0.5357], ["N", 0.8333, 0.6667, 0.5357], ["N", 0.8333, 0.1667, 0.5357], ["Ga", 0.0, 0.5, 0.4934], ["Ga", 0.1667, 0.8333, 0.4934], ["Ga", 0.0, 0.0, 0.4934], ["Ga", 0.1667, 0.3333, 0.4934], ["Ga", 0.3333, 0.6667, 0.4934], ["Ga", 0.3333, 0.1667, 0.4934], ["Ga", 0.5, 0.5, 0.4934], ["Ga", 0.6667, 0.8333, 0.4934], ["Ga", 0.5, 0.0, 0.4934], ["Ga", 0.6667, 0.3333, 0.4934], ["Ga", 0.8333, 0.6667, 0.4934], ["Ga", 0.8333, 0.1667, 0.4934], ["N", 0.1667, 0.6667, 0.4796], ["N", 0.3333, 1.0, 0.4796], ["N", 0.1667, 0.1667, 0.4796], ["N", 0.3333, 0.5, 0.4796], ["N", 0.5, 0.8333, 0.4796], ["N", 0.5, 0.3333, 0.4796], ["N", 0.6667, 0.6667, 0.4796], ["N", 0.8333, 1.0, 0.4796], ["N", 0.6667, 0.1667, 0.4796], ["N", 0.8333, 0.5, 0.4796], ["N", 0.0, 0.8333, 0.4796], ["N", 1.0, 0.3333, 0.4796], ["Ga", 0.1667, 0.6667, 0.4374], ["Ga", 0.3333, 1.0, 0.4374], ["Ga", 0.1667, 0.1667, 0.4374], ["Ga", 0.3333, 0.5, 0.4374], ["Ga", 0.5, 0.8333, 0.4374], ["Ga", 0.5, 0.3333, 0.4374], ["Ga", 0.6667, 0.6667, 0.4374], ["Ga", 0.8333, 1.0, 0.4374], ["Ga", 0.6667, 0.1667, 0.4374], ["Ga", 0.8333, 0.5, 0.4374], ["Ga", 0.0, 0.8333, 0.4374], ["Ga", 1.0, 0.3333, 0.4374], ["N", 0.0, 0.5, 0.4236], ["N", 0.1667, 0.8333, 0.4236], ["N", 0.0, 0.0, 0.4236], ["N", 0.1667, 0.3333, 0.4236], ["N", 0.3333, 0.6667, 0.4236], ["N", 0.3333, 0.1667, 0.4236], ["N", 0.5, 0.5, 0.4236], ["N", 0.6667, 0.8333, 0.4236], ["N", 0.5, 0.0, 0.4236], ["N", 0.6667, 0.3333, 0.4236], ["N", 0.8333, 0.6667, 0.4236], ["N", 0.8333, 0.1667, 0.4236], ["Ga", 0.0, 0.5, 0.3813], ["Ga", 0.1667, 0.8333, 0.3813], ["Ga", 0.0, 0.0, 0.3813], ["Ga", 0.1667, 0.3333, 0.3813], ["Ga", 0.3333, 0.6667, 0.3813], ["Ga", 0.3333, 0.1667, 0.3813], ["Ga", 0.5, 0.5, 0.3813], ["Ga", 0.6667, 0.8333, 0.3813], ["Ga", 0.5, 0.0, 0.3813], ["Ga", 0.6667, 0.3333, 0.3813], ["Ga", 0.8333, 0.6667, 0.3813], ["Ga", 0.8333, 0.1667, 0.3813], ["N", 0.1667, 0.6667, 0.3675], ["N", 0.3333, 1.0, 0.3675], ["N", 0.1667, 0.1667, 0.3675], ["N", 0.3333, 0.5, 0.3675], ["N", 0.5, 0.8333, 0.3675], ["N", 0.5, 0.3333, 0.3675], ["N", 0.6667, 0.6667, 0.3675], ["N", 0.8333, 1.0, 0.3675], ["N", 0.6667, 0.1667, 0.3675], ["N", 0.8333, 0.5, 0.3675], ["N", 0.0, 0.8333, 0.3675], ["N", 1.0, 0.3333, 0.3675], ["H", 0.3333, 1.0, 0.3455], ["H", 0.1667, 0.1667, 0.3455], ["H", 0.3333, 0.5, 0.3455], ["H", 0.5, 0.8333, 0.3455], ["H", 0.6667, 0.6667, 0.3455], ["H", 0.6667, 0.1667, 0.3455], ["H", 0.8333, 0.5, 0.3455], ["H", 0.0, 0.8333, 0.3455], ["H", 1.0, 0.3333, 0.3455], ["Ga", 0.0079, 0.5052, 0.9999], ["Ga", 0.1637, 0.8392, 0.9995], ["Ga", 0.0042, 0.011, 0.0023], ["Ga", 0.1783, 0.338, 0.9993], ["Ga", 0.3379, 0.6685, 0.0006], ["Ga", 0.336, 0.1654, 0.9987], ["Ga", 0.5055, 0.5005, 0.9992], ["Ga", 0.6723, 0.8357, 0.002], ["Ga", 0.5057, 0.005, 0.0005], ["Ga", 0.6687, 0.3324, 0.0009], ["Ga", 0.8363, 0.6668, 0.0015], ["Ga", 0.8366, 0.1742, 0.0006], ["N", 0.1723, 0.6757, 0.0136], ["N", 0.3344, 0.9991, 0.0136], ["N", 0.176, 0.1728, 0.0147], ["N", 0.3426, 0.5051, 0.0143], ["N", 0.5044, 0.8368, 0.0134], ["N", 0.501, 0.3332, 0.0131], ["N", 0.6691, 0.6654, 0.0142], ["N", 0.8358, 0.0072, 0.0144], ["N", 0.6691, 0.1692, 0.0153], ["N", 0.8381, 0.4996, 0.0139], ["N", 0.998, 0.8375, 0.014], ["N", 0.0101, 0.3385, 0.0129], ["Ga", 0.1676, 0.6683, 0.0558], ["Ga", 0.3333, 0.9999, 0.0557], ["Ga", 0.169, 0.1685, 0.0563], ["Ga", 0.3347, 0.5004, 0.056], ["Ga", 0.5001, 0.8339, 0.0559], ["Ga", 0.4995, 0.3331, 0.0556], ["Ga", 0.6663, 0.6656, 0.0563], ["Ga", 0.8338, 0.0015, 0.0564], ["Ga", 0.6669, 0.1669, 0.0566], ["Ga", 0.8341, 0.4994, 0.0561], ["Ga", 0.0001, 0.8338, 0.0563], ["Ga", 0.002, 0.3343, 0.0555], ["N", 0.0, 0.5, 0.0699], ["N", 0.1667, 0.8333, 0.0699], ["N", 0.0, 0.0, 0.0699], ["N", 0.1667, 0.3333, 0.0699], ["N", 0.3333, 0.6667, 0.0699], ["N", 0.3333, 0.1667, 0.0699], ["N", 0.5, 0.5, 0.0699], ["N", 0.6667, 0.8333, 0.0699], ["N", 0.5, 0.0, 0.0699], ["N", 0.6667, 0.3333, 0.0699], ["N", 0.8333, 0.6667, 0.0699], ["N", 0.8333, 0.1667, 0.0699], ["Ga", 0.0, 0.5, 0.1121], ["Ga", 0.1667, 0.8333, 0.1121], ["Ga", 0.0, 0.0, 0.1121], ["Ga", 0.1667, 0.3333, 0.1121], ["Ga", 0.3333, 0.6667, 0.1121], ["Ga", 0.3333, 0.1667, 0.1121], ["Ga", 0.5, 0.5, 0.1121], ["Ga", 0.6667, 0.8333, 0.1121], ["Ga", 0.5, 0.0, 0.1121], ["Ga", 0.6667, 0.3333, 0.1121], ["Ga", 0.8333, 0.6667, 0.1121], ["Ga", 0.8333, 0.1667, 0.1121], ["N", 0.1667, 0.6667, 0.1259], ["N", 0.3333, 1.0, 0.1259], ["N", 0.1667, 0.1667, 0.1259], ["N", 0.3333, 0.5, 0.1259], ["N", 0.5, 0.8333, 0.1259], ["N", 0.5, 0.3333, 0.1259], ["N", 0.6667, 0.6667, 0.1259], ["N", 0.8333, 1.0, 0.1259], ["N", 0.6667, 0.1667, 0.1259], ["N", 0.8333, 0.5, 0.1259], ["N", 0.0, 0.8333, 0.1259], ["N", 1.0, 0.3333, 0.1259], ["Ga", 0.1667, 0.6667, 0.1682], ["Ga", 0.3333, 1.0, 0.1682], ["Ga", 0.1667, 0.1667, 0.1682], ["Ga", 0.3333, 0.5, 0.1682], ["Ga", 0.5, 0.8333, 0.1682], ["Ga", 0.5, 0.3333, 0.1682], ["Ga", 0.6667, 0.6667, 0.1682], ["Ga", 0.8333, 1.0, 0.1682], ["Ga", 0.6667, 0.1667, 0.1682], ["Ga", 0.8333, 0.5, 0.1682], ["Ga", 0.0, 0.8333, 0.1682], ["Ga", 1.0, 0.3333, 0.1682], ["N", 0.0, 0.5, 0.182], ["N", 0.1667, 0.8333, 0.182], ["N", 0.0, 0.0, 0.182], ["N", 0.1667, 0.3333, 0.182], ["N", 0.3333, 0.6667, 0.182], ["N", 0.3333, 0.1667, 0.182], ["N", 0.5, 0.5, 0.182], ["N", 0.6667, 0.8333, 0.182], ["N", 0.5, 0.0, 0.182], ["N", 0.6667, 0.3333, 0.182], ["N", 0.8333, 0.6667, 0.182], ["N", 0.8333, 0.1667, 0.182], ["Ga", 0.0, 0.5, 0.2242], ["Ga", 0.1667, 0.8333, 0.2242], ["Ga", 0.0, 0.0, 0.2242], ["Ga", 0.1667, 0.3333, 0.2242], ["Ga", 0.3333, 0.6667, 0.2242], ["Ga", 0.3333, 0.1667, 0.2242], ["Ga", 0.5, 0.5, 0.2242], ["Ga", 0.6667, 0.8333, 0.2242], ["Ga", 0.5, 0.0, 0.2242], ["Ga", 0.6667, 0.3333, 0.2242], ["Ga", 0.8333, 0.6667, 0.2242], ["Ga", 0.8333, 0.1667, 0.2242], ["N", 0.1667, 0.6667, 0.238], ["N", 0.3333, 1.0, 0.238], ["N", 0.1667, 0.1667, 0.238], ["N", 0.3333, 0.5, 0.238], ["N", 0.5, 0.8333, 0.238], ["N", 0.5, 0.3333, 0.238], ["N", 0.6667, 0.6667, 0.238], ["N", 0.8333, 1.0, 0.238], ["N", 0.6667, 0.1667, 0.238], ["N", 0.8333, 0.5, 0.238], ["N", 0.0, 0.8333, 0.238], ["N", 1.0, 0.3333, 0.238], ["H", 0.3333, 1.0, 0.26], ["H", 0.1667, 0.1667, 0.26], ["H", 0.3333, 0.5, 0.26], ["H", 0.5, 0.8333, 0.26], ["H", 0.6667, 0.6667, 0.26], ["H", 0.6667, 0.1667, 0.26], ["H", 0.8333, 0.5, 0.26], ["H", 0.0, 0.8333, 0.26], ["H", 1.0, 0.3333, 0.26], ["O", 0.9082, 0.4653, 0.8554], ["O", 0.0636, 0.1297, 0.9007], ["O", 0.7074, 0.6238, 0.9039], ["O", 0.9575, 0.3997, 0.7499], ["Ta", 0.3896, 0.0337, 0.9333], ["O", 0.7168, 0.0008, 0.9191], ["Ta", 0.0192, 0.8969, 0.8263], ["Ta", 0.3112, 0.4047, 0.7285], ["O", 0.4801, 0.4802, 0.6417], ["O", 0.0124, 0.6708, 0.6923], ["O", 0.0134, 0.1793, 0.755], ["Ta", 0.9963, 0.1971, 0.6688], ["O", 0.514, 0.0597, 0.704], ["O", 0.861, 0.1856, 0.6441], ["O", 0.546, 0.1532, 0.9115], ["O", 0.5436, 0.7992, 0.8122], ["Ta", 0.5777, 0.9619, 0.7295], ["O", 0.126, 0.8331, 0.8097], ["O", 0.2369, 0.9823, 0.6873], ["Ta", 0.4841, 0.0997, 0.8408], ["O", 0.1316, 0.424, 0.8036], ["Ta", 0.2712, 0.855, 0.7789], ["O", 0.2251, 0.9838, 0.7604], ["O", 0.5127, 0.6788, 0.9192], ["O", 0.272, 0.6902, 0.7953], ["O", 0.2312, 0.3367, 0.8521], ["Ta", 0.7285, 0.2306, 0.9314], ["O", 0.9082, 0.1573, 0.8535], ["O", 0.8902, 0.0863, 0.6997], ["O", 0.6741, 0.2409, 0.8318], ["Ta", 0.7009, 0.5077, 0.9372], ["O", 0.242, 0.3684, 0.9614], ["O", 0.7764, 0.4146, 0.9158], ["O", 0.058, 0.647, 0.9069], ["Ta", 0.5821, 0.522, 0.7776], ["O", 0.5381, 0.6355, 0.8573], ["O", 0.6586, 0.3361, 0.9607], ["O", 0.4237, 0.9013, 0.7534], ["O", 0.867, 0.2477, 0.9046], ["Er", 0.0036, 0.8576, 0.6776], ["O", 0.289, 0.6975, 0.6922], ["O", 0.8283, 0.6346, 0.9614], ["O", 0.3305, 0.1309, 0.9592], ["O", 0.9808, 0.7664, 0.8591], ["O", 0.8525, 0.7317, 0.6456], ["Ta", 0.0993, 0.5322, 0.7747], ["Ta", 0.6982, 0.8213, 0.9242], ["O", 0.332, 0.1811, 0.6427], ["Ta", 0.7084, 0.8743, 0.7941], ["O", 0.6577, 0.41, 0.7896], ["Ta", 0.4469, 0.6963, 0.6731], ["Ta", 0.4137, 0.0956, 0.6766], ["O", 0.8248, 0.2179, 0.963], ["O", 0.2295, 0.4903, 0.747], ["O", 0.3337, 0.645, 0.961], ["O", 0.3119, 0.6578, 0.6422], ["Ta", 0.0483, 0.6384, 0.8672], ["O", 0.2228, 0.5217, 0.9132], ["Ta", 0.19, 0.6462, 0.9348], ["Er", 0.0284, 0.2033, 0.8137], ["O", 0.3526, 0.358, 0.9059], ["Ta", 0.1298, 0.6542, 0.668], ["O", 0.7302, 0.1477, 0.7361], ["Ta", 0.7811, 0.431, 0.8219], ["Ta", 0.3599, 0.4909, 0.9333], ["O", 0.212, 0.6612, 0.8545], ["Ta", 0.3497, 0.3377, 0.6649], ["O", 0.0387, 0.0705, 0.9641], ["O", 0.3989, 0.002, 0.8074], ["O", 0.7784, 0.881, 0.8814], ["O", 0.1518, 0.8037, 0.6441], ["O", 0.4857, 0.9777, 0.8641], ["O", 0.443, 0.496, 0.8013], ["O", 0.9016, 0.8613, 0.9254], ["O", 0.1299, 0.8631, 0.9595], ["O", 0.4039, 0.52, 0.6908], ["O", 0.3873, 0.1866, 0.8587], ["Ta", 0.2483, 0.2179, 0.8762], ["O", 0.5229, 0.0403, 0.9612], ["O", 0.721, 0.7049, 0.7796], ["O", 0.59, 0.7792, 0.6453], ["O", 0.4569, 0.2837, 0.6888], ["O", 0.0208, 0.9986, 0.7909], ["O", 0.0488, 0.5497, 0.9614], ["O", 0.236, 0.0394, 0.9085], ["O", 0.2715, 0.2445, 0.7499], ["Ta", 0.7164, 0.6936, 0.8624], ["O", 0.5296, 0.4981, 0.9566], ["O", 0.8149, 0.8232, 0.8283], ["O", 0.0112, 0.3465, 0.6949], ["O", 0.6973, 0.8272, 0.9636], ["O", 0.1249, 0.7015, 0.7574], ["O", 0.5032, 0.4944, 0.7404], ["O", 0.3178, 0.8405, 0.9265], ["O", 0.1789, 0.3257, 0.6445], ["O", 0.8119, 0.0617, 0.8021], ["O", 0.9423, 0.5138, 0.7993], ["Er", 0.3455, 0.5954, 0.8283], ["O", 0.7244, 0.5454, 0.8414], ["O", 0.5613, 0.8365, 0.7003], ["Ta", 0.108, 0.0564, 0.7522], ["Ta", 0.9215, 0.2375, 0.729], ["O", 0.4792, 0.0374, 0.6445], ["O", 0.6658, 0.8931, 0.7552], ["O", 0.2037, 0.2721, 0.6966], ["O", 0.013, 0.0414, 0.6493], ["Ta", 0.0822, 0.9771, 0.9369], ["Ta", 0.8825, 0.0949, 0.8896], ["O", 0.0168, 0.4991, 0.6444], ["O", 0.0107, 0.9491, 0.7224], ["O", 0.1109, 0.0649, 0.8458]]}, "structure_after_r2scan": {"lattice_angstrom": [[9.567, 5.524, 0.0], [-9.567, 5.524, 0.0], [0.0, 0.0, 46.334]], "sites_fractional": [["Ga", 0.0023, 0.4984, 0.6063], ["Ga", 0.1642, 0.8294, 0.6044], ["Ga", 0.9994, 0.999, 0.6079], ["Ga", 0.167, 0.3332, 0.6044], ["Ga", 0.3312, 0.6661, 0.6025], ["Ga", 0.329, 0.1634, 0.6028], ["Ga", 0.4993, 0.5041, 0.6047], ["Ga", 0.6585, 0.8277, 0.6078], ["Ga", 0.4946, 0.0013, 0.6073], ["Ga", 0.6679, 0.3349, 0.5991], ["Ga", 0.8351, 0.6744, 0.6097], ["Ga", 0.8349, 0.1646, 0.6054], ["N", 0.1634, 0.6639, 0.5901], ["N", 0.3305, 0.9982, 0.591], ["N", 0.1631, 0.165, 0.5909], ["N", 0.3322, 0.4983, 0.5903], ["N", 0.4983, 0.8382, 0.5918], ["N", 0.5002, 0.3352, 0.5914], ["N", 0.6664, 0.6667, 0.5922], ["N", 0.8286, 0.9935, 0.5932], ["N", 0.6668, 0.1659, 0.5924], ["N", 0.8353, 0.5039, 0.5933], ["N", 0.0008, 0.836, 0.592], ["N", 0.9997, 0.332, 0.5914], ["Ga", 0.1661, 0.6665, 0.5489], ["Ga", 0.3328, 0.9988, 0.5493], ["Ga", 0.1648, 0.1656, 0.5494], ["Ga", 0.3329, 0.4994, 0.5488], ["Ga", 0.5007, 0.8346, 0.5499], ["Ga", 0.4989, 0.3342, 0.5487], ["Ga", 0.6677, 0.6676, 0.5503], ["Ga", 0.8328, 0.9979, 0.5506], ["Ga", 0.6666, 0.1645, 0.5493], ["Ga", 0.8361, 0.5036, 0.5499], ["Ga", 1.0, 0.8343, 0.5503], ["Ga", 0.0004, 0.3336, 0.5496], ["N", 0.0, 0.5, 0.5357], ["N", 0.1667, 0.8333, 0.5357], ["N", 0.0, 0.0, 0.5357], ["N", 0.1667, 0.3333, 0.5357], ["N", 0.3333, 0.6667, 0.5357], ["N", 0.3333, 0.1667, 0.5357], ["N", 0.5, 0.5, 0.5357], ["N", 0.6667, 0.8333, 0.5357], ["N", 0.5, 0.0, 0.5357], ["N", 0.6667, 0.3333, 0.5357], ["N", 0.8333, 0.6667, 0.5357], ["N", 0.8333, 0.1667, 0.5357], ["Ga", 0.0, 0.5, 0.4934], ["Ga", 0.1667, 0.8333, 0.4934], ["Ga", 0.0, 0.0, 0.4934], ["Ga", 0.1667, 0.3333, 0.4934], ["Ga", 0.3333, 0.6667, 0.4934], ["Ga", 0.3333, 0.1667, 0.4934], ["Ga", 0.5, 0.5, 0.4934], ["Ga", 0.6667, 0.8333, 0.4934], ["Ga", 0.5, 0.0, 0.4934], ["Ga", 0.6667, 0.3333, 0.4934], ["Ga", 0.8333, 0.6667, 0.4934], ["Ga", 0.8333, 0.1667, 0.4934], ["N", 0.1667, 0.6667, 0.4796], ["N", 0.3333, 1.0, 0.4796], ["N", 0.1667, 0.1667, 0.4796], ["N", 0.3333, 0.5, 0.4796], ["N", 0.5, 0.8333, 0.4796], ["N", 0.5, 0.3333, 0.4796], ["N", 0.6667, 0.6667, 0.4796], ["N", 0.8333, 1.0, 0.4796], ["N", 0.6667, 0.1667, 0.4796], ["N", 0.8333, 0.5, 0.4796], ["N", 0.0, 0.8333, 0.4796], ["N", 1.0, 0.3333, 0.4796], ["Ga", 0.1667, 0.6667, 0.4374], ["Ga", 0.3333, 1.0, 0.4374], ["Ga", 0.1667, 0.1667, 0.4374], ["Ga", 0.3333, 0.5, 0.4374], ["Ga", 0.5, 0.8333, 0.4374], ["Ga", 0.5, 0.3333, 0.4374], ["Ga", 0.6667, 0.6667, 0.4374], ["Ga", 0.8333, 1.0, 0.4374], ["Ga", 0.6667, 0.1667, 0.4374], ["Ga", 0.8333, 0.5, 0.4374], ["Ga", 0.0, 0.8333, 0.4374], ["Ga", 1.0, 0.3333, 0.4374], ["N", 0.0, 0.5, 0.4236], ["N", 0.1667, 0.8333, 0.4236], ["N", 0.0, 0.0, 0.4236], ["N", 0.1667, 0.3333, 0.4236], ["N", 0.3333, 0.6667, 0.4236], ["N", 0.3333, 0.1667, 0.4236], ["N", 0.5, 0.5, 0.4236], ["N", 0.6667, 0.8333, 0.4236], ["N", 0.5, 0.0, 0.4236], ["N", 0.6667, 0.3333, 0.4236], ["N", 0.8333, 0.6667, 0.4236], ["N", 0.8333, 0.1667, 0.4236], ["Ga", 0.0, 0.5, 0.3813], ["Ga", 0.1667, 0.8333, 0.3813], ["Ga", 0.0, 0.0, 0.3813], ["Ga", 0.1667, 0.3333, 0.3813], ["Ga", 0.3333, 0.6667, 0.3813], ["Ga", 0.3333, 0.1667, 0.3813], ["Ga", 0.5, 0.5, 0.3813], ["Ga", 0.6667, 0.8333, 0.3813], ["Ga", 0.5, 0.0, 0.3813], ["Ga", 0.6667, 0.3333, 0.3813], ["Ga", 0.8333, 0.6667, 0.3813], ["Ga", 0.8333, 0.1667, 0.3813], ["N", 0.1667, 0.6667, 0.3675], ["N", 0.3333, 1.0, 0.3675], ["N", 0.1667, 0.1667, 0.3675], ["N", 0.3333, 0.5, 0.3675], ["N", 0.5, 0.8333, 0.3675], ["N", 0.5, 0.3333, 0.3675], ["N", 0.6667, 0.6667, 0.3675], ["N", 0.8333, 1.0, 0.3675], ["N", 0.6667, 0.1667, 0.3675], ["N", 0.8333, 0.5, 0.3675], ["N", 0.0, 0.8333, 0.3675], ["N", 1.0, 0.3333, 0.3675], ["H", 0.3333, 1.0, 0.3455], ["H", 0.1667, 0.1667, 0.3455], ["H", 0.3333, 0.5, 0.3455], ["H", 0.5, 0.8333, 0.3455], ["H", 0.6667, 0.6667, 0.3455], ["H", 0.6667, 0.1667, 0.3455], ["H", 0.8333, 0.5, 0.3455], ["H", 0.0, 0.8333, 0.3455], ["H", 1.0, 0.3333, 0.3455], ["Ga", 0.0048, 0.5026, 0.9994], ["Ga", 0.1606, 0.8356, 0.9989], ["Ga", 0.0019, 0.0064, 0.0021], ["Ga", 0.1751, 0.3339, 1.0], ["Ga", 0.3349, 0.6644, 0.9996], ["Ga", 0.3348, 0.162, 0.9979], ["Ga", 0.5022, 0.497, 0.999], ["Ga", 0.6688, 0.8318, 0.0018], ["Ga", 0.5066, 0.0048, 0.9979], ["Ga", 0.6662, 0.3298, 0.0023], ["Ga", 0.8334, 0.6638, 0.0018], ["Ga", 0.8358, 0.1716, 0.0006], ["N", 0.1699, 0.6725, 0.013], ["N", 0.3343, 0.9959, 0.0126], ["N", 0.1739, 0.1677, 0.0145], ["N", 0.3403, 0.5021, 0.0143], ["N", 0.501, 0.8351, 0.0124], ["N", 0.4974, 0.3298, 0.0135], ["N", 0.6663, 0.6622, 0.0145], ["N", 0.8334, 0.0034, 0.0141], ["N", 0.6674, 0.1655, 0.0151], ["N", 0.8367, 0.4975, 0.0143], ["N", 0.9961, 0.8345, 0.0144], ["N", 0.0081, 0.3369, 0.0131], ["Ga", 0.1674, 0.668, 0.0554], ["Ga", 0.3338, 0.9995, 0.0551], ["Ga", 0.1689, 0.1677, 0.0561], ["Ga", 0.3347, 0.5004, 0.0559], ["Ga", 0.4993, 0.834, 0.0553], ["Ga", 0.4985, 0.3327, 0.0557], ["Ga", 0.6659, 0.6652, 0.0563], ["Ga", 0.8333, 0.0009, 0.0563], ["Ga", 0.6662, 0.1658, 0.0565], ["Ga", 0.8342, 0.4994, 0.0563], ["Ga", 0.9998, 0.8335, 0.0564], ["Ga", 0.0016, 0.3343, 0.0556], ["N", 0.0, 0.5, 0.0699], ["N", 0.1667, 0.8333, 0.0699], ["N", 0.0, 0.0, 0.0699], ["N", 0.1667, 0.3333, 0.0699], ["N", 0.3333, 0.6667, 0.0699], ["N", 0.3333, 0.1667, 0.0699], ["N", 0.5, 0.5, 0.0699], ["N", 0.6667, 0.8333, 0.0699], ["N", 0.5, 0.0, 0.0699], ["N", 0.6667, 0.3333, 0.0699], ["N", 0.8333, 0.6667, 0.0699], ["N", 0.8333, 0.1667, 0.0699], ["Ga", 0.0, 0.5, 0.1121], ["Ga", 0.1667, 0.8333, 0.1121], ["Ga", 0.0, 0.0, 0.1121], ["Ga", 0.1667, 0.3333, 0.1121], ["Ga", 0.3333, 0.6667, 0.1121], ["Ga", 0.3333, 0.1667, 0.1121], ["Ga", 0.5, 0.5, 0.1121], ["Ga", 0.6667, 0.8333, 0.1121], ["Ga", 0.5, 0.0, 0.1121], ["Ga", 0.6667, 0.3333, 0.1121], ["Ga", 0.8333, 0.6667, 0.1121], ["Ga", 0.8333, 0.1667, 0.1121], ["N", 0.1667, 0.6667, 0.1259], ["N", 0.3333, 1.0, 0.1259], ["N", 0.1667, 0.1667, 0.1259], ["N", 0.3333, 0.5, 0.1259], ["N", 0.5, 0.8333, 0.1259], ["N", 0.5, 0.3333, 0.1259], ["N", 0.6667, 0.6667, 0.1259], ["N", 0.8333, 1.0, 0.1259], ["N", 0.6667, 0.1667, 0.1259], ["N", 0.8333, 0.5, 0.1259], ["N", 0.0, 0.8333, 0.1259], ["N", 1.0, 0.3333, 0.1259], ["Ga", 0.1667, 0.6667, 0.1682], ["Ga", 0.3333, 1.0, 0.1682], ["Ga", 0.1667, 0.1667, 0.1682], ["Ga", 0.3333, 0.5, 0.1682], ["Ga", 0.5, 0.8333, 0.1682], ["Ga", 0.5, 0.3333, 0.1682], ["Ga", 0.6667, 0.6667, 0.1682], ["Ga", 0.8333, 1.0, 0.1682], ["Ga", 0.6667, 0.1667, 0.1682], ["Ga", 0.8333, 0.5, 0.1682], ["Ga", 0.0, 0.8333, 0.1682], ["Ga", 1.0, 0.3333, 0.1682], ["N", 0.0, 0.5, 0.182], ["N", 0.1667, 0.8333, 0.182], ["N", 0.0, 0.0, 0.182], ["N", 0.1667, 0.3333, 0.182], ["N", 0.3333, 0.6667, 0.182], ["N", 0.3333, 0.1667, 0.182], ["N", 0.5, 0.5, 0.182], ["N", 0.6667, 0.8333, 0.182], ["N", 0.5, 0.0, 0.182], ["N", 0.6667, 0.3333, 0.182], ["N", 0.8333, 0.6667, 0.182], ["N", 0.8333, 0.1667, 0.182], ["Ga", 0.0, 0.5, 0.2242], ["Ga", 0.1667, 0.8333, 0.2242], ["Ga", 0.0, 0.0, 0.2242], ["Ga", 0.1667, 0.3333, 0.2242], ["Ga", 0.3333, 0.6667, 0.2242], ["Ga", 0.3333, 0.1667, 0.2242], ["Ga", 0.5, 0.5, 0.2242], ["Ga", 0.6667, 0.8333, 0.2242], ["Ga", 0.5, 0.0, 0.2242], ["Ga", 0.6667, 0.3333, 0.2242], ["Ga", 0.8333, 0.6667, 0.2242], ["Ga", 0.8333, 0.1667, 0.2242], ["N", 0.1667, 0.6667, 0.238], ["N", 0.3333, 1.0, 0.238], ["N", 0.1667, 0.1667, 0.238], ["N", 0.3333, 0.5, 0.238], ["N", 0.5, 0.8333, 0.238], ["N", 0.5, 0.3333, 0.238], ["N", 0.6667, 0.6667, 0.238], ["N", 0.8333, 1.0, 0.238], ["N", 0.6667, 0.1667, 0.238], ["N", 0.8333, 0.5, 0.238], ["N", 0.0, 0.8333, 0.238], ["N", 1.0, 0.3333, 0.238], ["H", 0.3333, 1.0, 0.26], ["H", 0.1667, 0.1667, 0.26], ["H", 0.3333, 0.5, 0.26], ["H", 0.5, 0.8333, 0.26], ["H", 0.6667, 0.6667, 0.26], ["H", 0.6667, 0.1667, 0.26], ["H", 0.8333, 0.5, 0.26], ["H", 0.0, 0.8333, 0.26], ["H", 1.0, 0.3333, 0.26], ["O", 0.9002, 0.4572, 0.8577], ["O", 0.0391, 0.1025, 0.9015], ["O", 0.6839, 0.597, 0.9056], ["O", 0.9354, 0.333, 0.7516], ["Ta", 0.3817, 0.0248, 0.9305], ["O", 0.6888, 0.9688, 0.9182], ["Ta", 0.9872, 0.8518, 0.8316], ["Ta", 0.3002, 0.3615, 0.7301], ["O", 0.4672, 0.4991, 0.6447], ["O", 0.0303, 0.676, 0.6928], ["O", 0.9829, 0.1131, 0.7577], ["Ta", 0.9978, 0.1769, 0.6688], ["O", 0.474, 0.0106, 0.7062], ["O", 0.8623, 0.1686, 0.6443], ["O", 0.5395, 0.1618, 0.911], ["O", 0.5116, 0.7496, 0.8161], ["Ta", 0.5365, 0.9002, 0.729], ["O", 0.0927, 0.7579, 0.8247], ["O", 0.2247, 0.9857, 0.685], ["Ta", 0.4458, 0.0525, 0.8467], ["O", 0.1059, 0.3603, 0.8044], ["Ta", 0.2502, 0.7947, 0.7841], ["O", 0.1941, 0.9263, 0.7708], ["O", 0.4868, 0.6516, 0.9185], ["O", 0.2505, 0.6253, 0.7963], ["O", 0.2101, 0.3088, 0.8539], ["Ta", 0.7143, 0.2145, 0.9332], ["O", 0.8765, 0.1175, 0.853], ["O", 0.9071, 0.0451, 0.6989], ["O", 0.6408, 0.1939, 0.8409], ["Ta", 0.6909, 0.4904, 0.9389], ["O", 0.2271, 0.3456, 0.9621], ["O", 0.7786, 0.4052, 0.9188], ["O", 0.0816, 0.6624, 0.9021], ["Ta", 0.5629, 0.4692, 0.7812], ["O", 0.5138, 0.5878, 0.8583], ["O", 0.6476, 0.3239, 0.9627], ["O", 0.3789, 0.8424, 0.7544], ["O", 0.8369, 0.2133, 0.9037], ["Er", 0.9951, 0.8463, 0.6786], ["O", 0.3034, 0.6901, 0.6911], ["O", 0.8152, 0.6235, 0.9625], ["O", 0.3321, 0.1161, 0.9589], ["O", 0.9272, 0.7322, 0.8651], ["O", 0.8506, 0.7119, 0.647], ["Ta", 0.0671, 0.4686, 0.7777], ["Ta", 0.6721, 0.7915, 0.9241], ["O", 0.3438, 0.1878, 0.6419], ["Ta", 0.6692, 0.8201, 0.7958], ["O", 0.6384, 0.3575, 0.7935], ["Ta", 0.449, 0.6667, 0.6705], ["Ta", 0.4077, 0.0829, 0.678], ["O", 0.8262, 0.2102, 0.9627], ["O", 0.2092, 0.4361, 0.7485], ["O", 0.3166, 0.6202, 0.9608], ["O", 0.3121, 0.6445, 0.6414], ["Ta", 0.0538, 0.6327, 0.8619], ["O", 0.2023, 0.4962, 0.9141], ["Ta", 0.1769, 0.6323, 0.934], ["Er", 0.9853, 0.1406, 0.813], ["O", 0.3299, 0.3275, 0.9067], ["Ta", 0.1426, 0.6567, 0.6676], ["O", 0.7045, 0.0765, 0.7328], ["Ta", 0.7545, 0.3784, 0.8272], ["Ta", 0.3394, 0.4661, 0.9333], ["O", 0.1981, 0.6055, 0.8545], ["Ta", 0.346, 0.3294, 0.6661], ["O", 0.0258, 0.0559, 0.9636], ["O", 0.3671, 0.9349, 0.8149], ["O", 0.7479, 0.8468, 0.8816], ["O", 0.1633, 0.8046, 0.6436], ["O", 0.4128, 0.9436, 0.8769], ["O", 0.4164, 0.4345, 0.8033], ["O", 0.8784, 0.8395, 0.9259], ["O", 0.1057, 0.849, 0.9603], ["O", 0.3926, 0.4931, 0.6946], ["O", 0.3557, 0.1548, 0.8569], ["Ta", 0.2225, 0.1875, 0.8775], ["O", 0.5365, 0.0469, 0.9581], ["O", 0.6912, 0.6569, 0.7822], ["O", 0.5937, 0.7838, 0.6451], ["O", 0.454, 0.2717, 0.6897], ["O", 0.992, 0.9444, 0.7947], ["O", 0.0346, 0.5434, 0.9604], ["O", 0.22, 0.0207, 0.9085], ["O", 0.2431, 0.1844, 0.7473], ["Ta", 0.6952, 0.6541, 0.864], ["O", 0.5163, 0.4829, 0.9572], ["O", 0.7855, 0.7851, 0.8296], ["O", 0.9822, 0.2978, 0.6971], ["O", 0.6731, 0.806, 0.9635], ["O", 0.0817, 0.6454, 0.7666], ["O", 0.4869, 0.4367, 0.7438], ["O", 0.3106, 0.83, 0.9346], ["O", 0.1759, 0.3139, 0.6446], ["O", 0.7732, 0.0105, 0.8013], ["O", 0.9075, 0.4309, 0.8023], ["Er", 0.3197, 0.5306, 0.8302], ["O", 0.699, 0.5041, 0.8422], ["O", 0.5622, 0.7969, 0.7005], ["Ta", 0.0866, 0.0008, 0.7559], ["Ta", 0.8983, 0.1729, 0.7297], ["O", 0.4822, 0.0381, 0.6453], ["O", 0.6079, 0.8285, 0.7578], ["O", 0.1958, 0.2475, 0.695], ["O", 0.0153, 0.0244, 0.6477], ["Ta", 0.0594, 0.9565, 0.9363], ["Ta", 0.8545, 0.0618, 0.8897], ["O", 0.0223, 0.4987, 0.6453], ["O", 0.996, 0.8891, 0.7265], ["O", 0.0782, 0.0261, 0.8486]]}, "definitions": "The barrier for holes is the channel's valence edge less the insulator's, and that for electrons is the insulator's conduction edge less the channel's. By our own rule, the glass's valence edge passes over one filled level for every 20 anions, which in oxides usually puts it 0.2 to 0.7 eV under the highest, and with nitrogen can put it further. Its conduction edge passes over up to as many empty levels that are spread over fewer than ten atoms.", "run_times": ["r²SCAN and HSE06 on the channel's crystal in our DFT code (4 atoms): 11 s on 16 vCPUs (Intel Xeon).", "melt, quench and vibrations of the glass with PET-MAD, 6 runs (102 atoms): 1,418 to 2,012 s each on 4 vCPUs (AMD EPYC).", "r²SCAN relaxation of the glass in our DFT code, 6 runs (102 atoms): 245 to 783 s each on 16 vCPUs (AMD EPYC, Intel Xeon).", "levels of the glass in our DFT code, once with HSE06 and twice with dielectric-dependent PBE0, 6 runs (102 atoms): 231 to 767 s each on 16 vCPUs (AMD EPYC, Intel Xeon).", "melt and quench of the insulator on the channel with PET-MAD, 10 runs (279 atoms): 890 to 1,611 s each on 16 vCPUs (AMD EPYC, Intel Xeon).", "r²SCAN relaxation of the stack in our DFT code, 10 runs (369 atoms): 392 to 779 s each on 16 vCPUs (AMD EPYC, Intel Xeon)."]}